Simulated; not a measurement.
{"material": "amorphous Si₈₆Ge₁₄ oxide", "family": "silicate glasses and oxynitrides", "design": {"base": "Si", "second": "Ge", "second_percent": 14, "third": null, "third_percent": 0, "fourth": null, "fourth_percent": 0, "nitrogen": 0}, "nominal_atomic_percent": {"Ge": 4.67, "O": 66.67, "Si": 28.67}, "method": "One cell of this glass, which learned potentials quenched from the melt and DFT then relaxed. One cell's values scatter about the glass's. Springs kept the hot anions from pairing. So fast a quench leaves more disorder than a real glass has, and the composition may really crystallise or unmix. VASP then calculated the cells in r²SCAN+rVV10 at one k-point, without spin. A cell counts as relaxed if no force is over 0.15 eV/Å. A learned potential proposes how the ions follow a strain or a field, and directions in which it slides are pinned. That can leave one cell's modulus a fifth too high. The moduli are Voigt's averages, an upper bound. Neighbours are counted within 1.32 times the cation's usual distance to its three nearest anions, and their means are over the cations. The mean bond length averages each kind of bond's median. The formation energy is from the elements' crystals and molecules, whose runs had their own cutoff and k-meshes, with no correction. The electrons' responses are plain r²SCAN's. The spectrum is of independent electrons on a finer mesh, with the empty bands raised by HSE06's shift. Tauc's line is fitted where α is 30,000 to 100,000 per cm, and no gap is given where it ends well below the cells' lowest transitions. The index is at 633 nm, from ε∞ in a finite field, with that spectrum's dispersion.", "check_against_measurements": {"summary": "Against measurements on dense films and bulk glasses of oxides and oxynitrides, this method's mean error, and its root-mean-square error in a change, were: density 1% low and 5% (45 cases); Young's modulus 18% low and 21% (29 cases); index 1% high and 3% (34 cases); dielectric constant κ 3% low and 37% (76 cases); Tauc gap 13% low and 23% (31 cases, and 1 with no value). Over amorphous materials of all sorts, they were 1% high and 2% for 50 bond lengths, and 1% high and 13% for 53 coordination numbers. No formation energy or thermal conductivity was compared.", "properties": {"density": {"bar": "met", "least_change_taken_as_resolved": "12%"}, "Young's modulus": {"bar": "missed, with an error in a change of 21% (23% among films), against a bar of 11% and 64% for predicting no change", "least_change_taken_as_resolved": "26%"}, "refractive index": {"bar": "missed, with an error in a change of 4.1% among films, against a bar of 3.5% and 19% for predicting no change", "least_change_taken_as_resolved": "7%"}, "dielectric constant κ": {"bar": "missed, with an error in a change of 37% (45% among films), against a bar of 15% and 90% for predicting no change", "least_change_taken_as_resolved": "45%"}, "Tauc gap": {"bar": "missed, with an error in a change of 23%, against a bar of 9% and 39% for predicting no change", "least_change_taken_as_resolved": "26%"}, "mean bond length": {"bar": "missed, with an error in a change of 2.7% among films, against a bar of 2% and 22% for predicting no change", "least_change_taken_as_resolved": "4%"}, "mean coordination number": {"bar": "missed, with an error in a change of 13% (15% among films), against a bar of 10% and 69% for predicting no change", "least_change_taken_as_resolved": "17%"}}}, "atoms_in_the_cell": {"Ge": 5, "O": 66, "Si": 28}, "density_g_per_cm3": 2.475, "youngs_modulus_gpa": 58.208, "mean_coordination": 4.03, "mean_bond_length_angstrom": 1.642, "formation_energy_ev_per_atom": -2.789, "static_dielectric_constant": 4.165, "refractive_index": 1.492, "bulk_modulus_gpa": 35.799, "shear_modulus_gpa": 23.681, "electronic_dielectric_constant": 2.2, "hse06_gap_between_levels_at_gamma_ev": 6.368, "failures": [], "structure_from_the_learned_potential": {"cubic_cell_side_angstrom": 11.44, "positions_angstrom": {"Ge": [[6.156, 9.559, 1.164], [7.524, 7.285, 7.503], [2.394, 7.623, 2.791], [6.799, 7.147, 10.597], [5.51, 4.392, 11.415]], "O": [[7.674, 5.899, 9.586], [6.108, 11.148, 0.415], [2.607, 6.461, 4.082], [9.84, 5.663, 2.188], [0.667, 1.241, 0.328], [8.896, 1.738, 3.986], [11.016, 5.862, 4.544], [2.937, 11.261, 7.774], [8.433, 5.615, 4.466], [8.337, 7.681, 11.337], [2.793, 9.136, 3.605], [8.355, 10.36, 10.878], [9.774, 4.692, 6.525], [0.88, 7.813, 1.86], [2.153, 2.534, 10.121], [7.428, 9.266, 2.334], [6.434, 10.536, 9.122], [11.363, 0.865, 4.224], [4.928, 5.152, 3.937], [4.727, 7.273, 5.478], [0.595, 5.485, 0.653], [4.622, 3.553, 10.167], [9.839, 9.27, 1.327], [4.672, 9.327, 1.998], [10.82, 3.325, 1.437], [10.536, 10.171, 7.872], [9.24, 0.886, 8.613], [10.362, 8.94, 10.189], [5.333, 9.597, 4.544], [1.62, 9.364, 8.927], [3.443, 5.182, 6.205], [5.974, 8.624, 11.153], [4.115, 0.082, 3.427], [4.369, 0.955, 5.899], [9.676, 4.936, 11.098], [5.061, 9.369, 7.123], [0.104, 3.284, 5.211], [7.101, 8.232, 6.082], [8.919, 8.075, 8.093], [2.981, 6.772, 1.311], [7.37, 5.66, 6.931], [9.713, 1.908, 10.984], [4.359, 2.631, 3.757], [6.291, 7.831, 8.795], [7.22, 4.006, 11.394], [4.093, 9.479, 9.478], [10.107, 0.821, 1.889], [0.387, 0.75, 9.151], [11.418, 7.594, 8.299], [6.428, 1.177, 4.454], [9.406, 10.519, 3.646], [2.525, 11.385, 10.386], [10.888, 1.114, 6.721], [9.412, 7.879, 3.554], [6.818, 3.389, 3.168], [2.469, 7.007, 7.976], [7.278, 1.299, 10.198], [4.829, 3.976, 1.517], [5.501, 6.125, 11.219], [2.686, 4.599, 8.678], [7.631, 3.355, 5.628], [1.892, 1.568, 6.037], [8.559, 3.421, 9.22], [0.9, 5.224, 6.795], [3.671, 2.31, 7.986], [1.551, 7.299, 10.519]], "Si": [[1.474, 6.839, 0.622], [8.306, 4.592, 10.319], [4.805, 1.203, 4.378], [5.242, 3.814, 3.068], [7.472, 2.409, 4.304], [8.29, 4.815, 5.881], [5.472, 9.331, 8.681], [9.943, 0.606, 3.472], [0.358, 1.717, 5.541], [10.583, 4.865, 0.997], [2.813, 10.404, 9.136], [1.413, 1.124, 10.358], [4.211, 9.916, 3.421], [3.318, 3.244, 9.261], [10.303, 8.73, 8.58], [9.691, 6.284, 3.669], [1.444, 7.769, 8.973], [9.023, 9.226, 2.733], [8.705, 1.893, 9.736], [2.375, 5.492, 7.384], [11.205, 4.773, 5.756], [5.553, 8.611, 5.781], [10.69, 1.843, 0.809], [7.013, 11.186, 10.501], [3.18, 1.179, 6.941], [10.662, 0.333, 8.101], [9.21, 9.047, 11.302], [3.938, 5.997, 4.896]]}}, "structure_relaxed_by_dft": {"cubic_cell_side_angstrom": 11.395, "positions_angstrom": {"Ge": [[6.106, 9.575, 1.172], [7.494, 7.202, 7.529], [2.374, 7.555, 2.813], [6.762, 7.162, 10.56], [5.502, 4.381, 11.366]], "O": [[7.666, 5.935, 9.507], [6.069, 11.171, 0.427], [2.594, 6.366, 4.081], [9.789, 5.633, 2.163], [0.607, 1.171, 0.323], [8.911, 1.733, 4.018], [10.967, 5.848, 4.524], [2.926, 11.197, 7.719], [8.391, 5.549, 4.449], [8.304, 7.684, 11.297], [2.779, 9.052, 3.652], [8.319, 10.371, 10.854], [9.742, 4.631, 6.493], [0.861, 7.748, 1.877], [2.102, 2.541, 10.129], [7.39, 9.27, 2.33], [6.396, 10.522, 9.094], [11.372, 0.856, 4.142], [4.962, 5.129, 3.954], [4.682, 7.244, 5.481], [0.615, 5.432, 0.656], [4.595, 3.523, 10.148], [9.812, 9.251, 1.34], [4.613, 9.333, 1.99], [10.753, 3.292, 1.421], [10.502, 10.137, 7.8], [9.198, 0.901, 8.53], [10.332, 8.959, 10.148], [5.348, 9.53, 4.508], [1.583, 9.331, 8.898], [3.458, 5.122, 6.215], [5.931, 8.628, 11.127], [4.039, 0.071, 3.492], [4.432, 0.99, 5.928], [9.665, 4.939, 11.015], [5.073, 9.353, 7.082], [0.142, 3.275, 5.149], [7.088, 8.126, 6.075], [8.853, 8.087, 8.084], [2.987, 6.741, 1.318], [7.328, 5.581, 6.923], [9.649, 1.924, 10.901], [4.372, 2.622, 3.761], [6.249, 7.812, 8.783], [7.217, 4.021, 11.31], [4.06, 9.425, 9.431], [9.977, 0.807, 1.863], [0.385, 0.762, 9.082], [11.351, 7.549, 8.27], [6.428, 1.116, 4.38], [9.385, 10.468, 3.672], [2.517, 11.349, 10.337], [10.874, 1.115, 6.643], [9.338, 7.834, 3.543], [6.833, 3.354, 3.143], [2.465, 6.993, 7.934], [7.226, 1.343, 10.113], [4.841, 3.981, 1.524], [5.474, 6.111, 11.15], [2.648, 4.596, 8.686], [7.57, 3.299, 5.624], [1.93, 1.544, 5.96], [8.533, 3.447, 9.118], [0.903, 5.197, 6.768], [3.606, 2.297, 7.991], [1.54, 7.263, 10.482]], "Si": [[1.478, 6.796, 0.628], [8.297, 4.612, 10.228], [4.803, 1.19, 4.383], [5.26, 3.799, 3.069], [7.462, 2.364, 4.287], [8.248, 4.751, 5.867], [5.447, 9.311, 8.645], [9.918, 0.592, 3.454], [0.399, 1.707, 5.464], [10.543, 4.836, 0.977], [2.788, 10.359, 9.091], [1.383, 1.112, 10.32], [4.173, 9.864, 3.442], [3.274, 3.236, 9.264], [10.258, 8.712, 8.542], [9.634, 6.244, 3.648], [1.426, 7.732, 8.936], [8.981, 9.196, 2.737], [8.656, 1.918, 9.642], [2.373, 5.467, 7.369], [11.171, 4.748, 5.722], [5.56, 8.556, 5.759], [10.598, 1.815, 0.788], [6.973, 11.191, 10.464], [3.188, 1.173, 6.914], [10.622, 0.343, 8.024], [9.179, 9.053, 11.265], [3.938, 5.945, 4.902]]}}, "run_times": ["melt and quench on the learned potential PET-MAD-S 1.6 (with VASP's single points, to correct its pressure), 6 runs (99 to 102 atoms): 6,043 to 8,438 s each on 4 vCPUs (AMD EPYC).", "r²SCAN+rVV10 relaxation in VASP, 6 runs (99 to 102 atoms): 420 to 2,054 s each on 16 vCPUs (AMD EPYC, Intel Xeon).", "r²SCAN response to a field in VASP, 4 runs (99 to 102 atoms): 1,317 to 1,893 s each on 16 vCPUs (AMD EPYC).", "r²SCAN+rVV10 force constants in VASP, 4 runs (99 to 102 atoms): 794 to 1,789 s each on 16 vCPUs (AMD EPYC, Intel Xeon).", "r²SCAN+rVV10 elastic constants in VASP, 6 runs (99 to 102 atoms): 1,362 to 2,485 s each on 16 vCPUs (AMD EPYC).", "HSE06 levels in VASP, 4 runs (99 to 102 atoms): 157 to 307 s each on 16 vCPUs (AMD EPYC).", "r²SCAN optical spectrum in VASP, 4 runs (99 to 102 atoms): 490 to 1,256 s each on 16 vCPUs (AMD EPYC).", "r²SCAN response to a field in VASP (again, by damped steps, as the Born charges had missed their sum rule) (99 atoms): 1,747 s on 16 vCPUs (AMD EPYC)."]}